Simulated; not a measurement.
{"formula": "MgAgAl3", "space_group": "P-1", "property": "electric field gradients and quadrupole couplings", "method": {"name": "r²SCAN", "program": "dft", "known_error": "In our tests on 74 crystals, 83 quadrupole couplings of various elements lay typically 10% from the measured ones, and within 25% four times in five, though small ones can be far off."}, "notes": ["The gradients are for atoms at rest. Vzz is the tensor's principal value of largest size. A coupling is the size of eQVzz/h, for the isotope's tabulated quadrupole moment Q (Stone, IAEA, INDC(NDS)-0833, 2021). A site's number counts its element's sites in the structure's order.", "The remaining notes are on the crystal's structure and ground state.", "The crystal's structure is within 0.1 Å of space group C2/m."], "caution": "Some of these results are doubtful; see the notes after them.", "structure": {"cell": {"a": 5.425, "b": 5.336, "c": 6.94, "alpha": 75.75, "beta": 66.99, "gamma": 89.79}, "sites": [["Mg", "2i", 0.4279, 0.2139, 0.1451], ["Ag", "1a", 0, 0, 0], ["Ag", "1c", 0, 0.5, 0], ["Al", "2i", 0.1059, 0.6629, 0.3064], ["Al", "2i", 0.1986, 0.8829, 0.6001], ["Al", "2i", 0.4107, 0.3357, 0.6931]], "relaxed_in": "r²SCAN", "starting_structure": "a calculated one from the Alexandria database"}, "values": {"sites": {"Mg": {"Vzz_1e21_V_per_m2": -0.29, "asymmetry": 0.54, "isotope": "25Mg", "quadrupole_coupling_size_MHz": 1.41, "highest_NQR_line_MHz": 0.403}, "Ag1": {"Vzz_1e21_V_per_m2": -4.21, "asymmetry": 0.36}, "Ag2": {"Vzz_1e21_V_per_m2": -3.91, "asymmetry": 0.72}, "Al1": {"Vzz_1e21_V_per_m2": 1.24, "asymmetry": 0.51, "Vzz_axis": "at 76° to its shortest bond (to Al)", "isotope": "27Al", "quadrupole_coupling_size_MHz": 4.41, "highest_NQR_line_MHz": 1.26}, "Al2": {"Vzz_1e21_V_per_m2": -1.17, "asymmetry": 0.06, "Vzz_axis": "at 21° to its shortest bond (to Ag)", "isotope": "27Al", "quadrupole_coupling_size_MHz": 4.16, "highest_NQR_line_MHz": 1.25}, "Al3": {"Vzz_1e21_V_per_m2": 1.23, "asymmetry": 0.58, "Vzz_axis": "at 76° to its shortest bond (to Al)", "isotope": "27Al", "quadrupole_coupling_size_MHz": 4.37, "highest_NQR_line_MHz": 1.24}}}, "ground_state": {"method": "r²SCAN", "program": "dft", "energy_above_hull_meV_per_atom": 109, "magnetic_order": "none"}, "notes_on_the_results": {"notes": ["By Löwdin's projections, Al1's p orbital along the axis of Vzz holds 0.84 electrons, and the two across it 0.85 each on average; Al2's p orbital along the axis of Vzz holds 0.89 electrons, and the two across it 0.72 each on average; Al3's p orbital along the axis of Vzz holds 0.84 electrons, and the two across it 0.85 each on average. These counts move charge from anions to cations, so they compare only between sites with like neighbours, and to about 0.03 electron. In our tests an imbalance of under 0.2 electron followed the gradient poorly.", "At Mg, Ag1 and Ag2, a coarser mesh of k-points may change the gradient by up to a quarter, or by 0.04 × 10²¹ V/m² where it is small.", "The remaining notes are on the crystal's structure and ground state.", "The crystal's relaxation moved far from the starting structure.", "Another structure of this formula, one built by analogy with a form of SrAgAl₃, in space group I4mm, lies 24 meV per atom below the crystal."]}, "run_times": {"this_property": ["r²SCAN single point with electric field gradients, 2 runs (10 atoms): 22 s (1,080 k-points) and 52 s (2,475 k-points) on 16 vCPUs (Intel Xeon).", "r²SCAN single point (10 atoms, 567 k-points): 20 s on 16 vCPUs (Intel Xeon).", "Together these used 25 vCPU-minutes."]}}